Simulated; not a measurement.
{"formula": "YScO3", "space_group": "Pnma", "property": "barrier to an ion's migration", "of": {"ion": "O", "charge": -2, "mechanism": "vacancy", "path": "the easiest that leads in all three directions"}, "method": {"name": "r²SCAN in a supercell, on paths from nudged elastic bands in the learned potential PET-MAD", "program": "The DFT code, with UPET 0.3.1 and ASE 3.30 for the paths", "known_error": "For doubly charged ions in crystals without moments we have compared only four barriers with measurements, which plain r²SCAN missed by 0.1 to 0.3 eV, three of them too low."}, "notes": ["The barrier is the least energy, above the lowest form of one isolated vacancy, at which the hops that were found join into one network in three directions. The energy to make the vacancy, its binding to other defects, and zero-point motion are left out.", "The supercell has 80 atoms and repeats every 10.8 Å, with the crystal's lattice held. The vacancy is made by removing O²⁻, against a uniform background charge, so no polaron goes with it.", "The potential's own values and the size corrections come from structures that the learned potential PET-MAD relaxed and DFT didn't. The potential was trained on r²SCAN, and has no notion of charge.", "Each energy has its own size correction, for the strain between the defect and its periodic copies, which the potential finds in a cell of 320 atoms. By a sum over point charges, the charge's interaction with its copies makes the barrier too high by about 0.5 eV divided by the static permittivity, which wasn't calculated.", "Within one search, any second potential only recalculates the energies, with no atom moved, and its figures aren't given here.", "An element's sites are numbered in the order in which the structure lists them.", "Fixed settings of the search for hops, unless a run says otherwise: BFGS relaxes the defect's forms to 0.015 eV/Å or for 150 steps, whichever comes first. A band starts with 5 to 9 images between its ends, and has springs of 1 eV/Å² and the improved tangent. FIRE moves it to 0.3 eV/Å or for 25 steps, and then, with its top image climbing and looser limits for the others, to 0.04 eV/Å or for 80 steps. A band that passes a resting place is split there. A top image that hasn't settled is then moved on its own, by BFGS. A hop is given up if its ends relax to other places, if over 0.12 eV/Å is left on its top image, or if an atom jumps over 2.2 Å between images. In a larger cell BFGS relaxes each form and saddle to 0.01 eV/Å or for 110 steps, with a saddle kept from moving along its band. Any band still running 120 minutes into the search is stopped, and so is any relaxation at 180 minutes.", "Fixed settings of DFT's correction of a hop: it takes up to 10 quasi-Newton steps, which start from the potential's force constants and move no atom over 0.2 Å. They end once the next is predicted to change the energy by under 0.02 eV, or 0.06 after the last that is allowed, and that change is added. A saddle whose first forces reach 0.15 eV/Å (rms) is also tested by a step off it, if any step is left.", "The remaining notes are on the crystal's structure and ground state.", "The gap in r²SCAN is typically 20 to 30% too narrow, by our tests."], "caution": "Some of these results are doubtful; see the notes after them.", "values": {"barrier_in_all_three_directions_eV": 0.61, "hops_calculated_in_DFT": [{"between": "O2 and O1", "length_Å": 2.89, "saddle_above_the_lowest_form_eV": 0.5}, {"between": "O2 and O1", "length_Å": 2.91, "saddle_above_the_lowest_form_eV": 0.57}, {"between": "O2 and O2", "length_Å": 2.93, "direction": "in the ac plane", "saddle_above_the_lowest_form_eV": 0.61}], "energy_above_the_lowest_form_eV": {"O2": 0.0, "O1": 0.11}, "neighbours_of_the_moving_ion": {"at_the_limiting_saddle": "1 Sc at 2.00 Å and 2 Y at 2.15 to 2.32 Å", "nearest_other_atom_there": "O at 2.66 Å", "nearest_Sc_there_had_they_not_moved": "1.83 Å", "nearest_Sc_when_it_is_on_its_lattice_site": "2 at 2.09 Å"}, "size_correction_in_the_barrier_eV": -0.01, "by_the_learned_potential_alone": {"barrier_in_all_three_directions_eV": null, "energies_along_the_limiting_hop_without_size_correction_eV": [0.17, 0.19, 0.08, 0.02, 0.0, 0.36, 0.75, 0.52, 0.01, 0.03, 0.09, 0.21, 0.19], "limiting_hop_bows_by_Å": 0.5}}, "structure": {"cell": {"a": 5.712, "b": 7.911, "c": 5.421}, "sites": [["Y", "4c", 0.0631, 0.25, 0.4803], ["Sc", "4a", 0, 0, 0], ["O", "4c", 0.4433, 0.25, 0.6292], ["O", "8d", 0.1939, 0.5677, 0.691]], "relaxed_in": "r²SCAN", "starting_structure": "a calculated one from the Materials Project"}, "ground_state": {"method": "r²SCAN", "program": "dft", "energy_above_hull_meV_per_atom": 15, "magnetic_order": "none"}, "notes_on_the_results": {"notes": ["As the potential relaxes it, without DFT, the vacancy is lowest at O2. It is 0.08 eV higher at O1.", "In the potential, and before any correction for the cell's size, the limiting hop has a resting place on the way, 0.74 eV below the saddle.", "On the potential's vacancy and saddle, r²SCAN found forces of 0.08 eV/Å (rms). Relaxing them in r²SCAN moved atoms by up to 0.10 Å. That took 1 step for the vacancy and 1 step for the saddle.", "The easiest path, which crosses the crystal in the bc plane, takes 0.57 eV without a size correction, by a calculation that rests partly on structures which only the potential relaxed.", "The potential's own barrier has no value, since the search failed to reach the saddle of a hop that may decide the barrier. Taken as they stand, its energies give 0.74 eV.", "The search follows a limited number of forms and hops, and can miss a lower path. Of 13 candidate hops, 8 were followed to a saddle."]}, "run_times": {"this_property": ["The learned potential PET-MAD, relaxations and nudged elastic bands for a vacancy's hops (79 atoms, at least 8 paths, minima and saddles relaxed again with 319 atoms): 17 min on 16 vCPUs (Intel Xeon).", "The learned potential PET-MAD, finite-difference Hessian to precondition DFT's steps, 5 runs (79 atoms): 77 s to 1.8 min each on 4 vCPUs (AMD EPYC), summing to 8.2 min.", "r²SCAN single point, 10 runs (79 atoms, 1 k-point, charged cell): 17 to 27 s each on 4 vCPUs, summing to 3.9 min.", "Together these used 5.3 vCPU-hours."]}}